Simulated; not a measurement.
{"formula": "GdCu3(OH)6Cl3", "space_group": "P-3m1", "property": "refractive index and optical absorption", "method": {"name": "r²SCAN by independent particles, moved to HSE06's gap, without excitons, local fields, phonons or spin–orbit coupling", "program": "dft", "known_error": "We have no test on magnets, and in our tests on 54 other crystals with direct gaps over 1.2 eV, it missed the refractive index measured below the gap by 3% on average."}, "notes": ["The onsets share the error of HSE06's gap. In our tests on 44 magnetic insulators of 3d metals, HSE06 missed the measured gap, mostly an edge of absorption, by 0.7 eV on average, and was usually too wide.", "The remaining notes are on the crystal's structure and ground state.", "r²SCAN can choose the wrong magnetic order, or give one to a crystal that really has none."], "caution": "Some of these results are doubtful; see the notes after them.", "values": {"refractive_index_at_long_wavelengths": 1.79, "electronic_permittivity": 3.21, "refractive_index_at_589_nm": 1.83, "refractive_index_at_589_nm_by_polarisation": {"across c": 1.84, "along c": 1.8}, "birefringence_at_long_wavelengths": 0.022, "birefringence_at_589_nm": 0.037, "abbe_number": 32, "onset_of_direct_absorption_at_1_per_μm_eV": 4.03, "onset_above_band_gap_eV": 0.06, "onset_of_direct_absorption_at_10_per_μm_eV": 4.26, "direct_absorption_at_589_nm_per_μm": 0, "efficiency_of_an_ideal_solar_cell_0.5_μm_thick_by_direct_absorption_percent": 0.0}, "structure": {"cell": {"a": 6.812, "c": 5.592}, "sites": [["Gd", "1a", 0, 0, 0], ["Cu", "3e", 0.5, 0, 0], ["O", "6i", 0.1935, 0.8065, 0.1312], ["H", "6i", 0.2097, 0.7903, 0.3024], ["Cl", "1b", 0, 0, 0.5], ["Cl", "2d", "1/3", "2/3", 0.6278]], "relaxed_in": "r²SCAN", "starting_structure": "a calculated one from the Open Quantum Materials Database"}, "ground_state": {"method": "r²SCAN", "program": "dft", "energy_above_hull_meV_per_atom": 0, "magnetic_order": "antiferromagnetic", "kind_of_order_is_decided_in_this_method": false}, "notes_on_the_results": {"notes": ["Every transition is moved up by 2.45 eV, which makes the least direct gap 3.99 eV, as in HSE06. The band gap in HSE06 is 3.97 eV, and without phonons nothing is absorbed between the two.", "The transition across r²SCAN's least direct gap is forbidden or nearly so: its Kane energy 2|p|²/m is under 0.01 eV. No transition at that point up to 3.0 eV higher has a mean Kane energy of 1 eV.", "The polarisations' onsets lie close together: their spread, from where one reaches 1 per μm to where all do, is 0.03 eV.", "Up to 11 eV, the mean ε₂, smoothed by 0.1 eV, has peaks of 1.2 at 4.6 eV, 1.6 at 5.6 eV and 3.7 at 10.2 eV.", "The shift exceeds the gap that it corrects, so the strength of the absorption near the edge is uncertain. Where that absorption is strong, the index is uncertain too, even at long wavelengths. In a magnet one shift for all transitions is crude, and those within an ion's own shell, which colour many such crystals, are missing. Its magnetic order, with its orbitals, has less symmetry than the given structure, and so adds to any difference between polarisations. Domains, or warmth, would average that part out. r²SCAN misplaces the f levels of Gd, so the transitions from or to them are unreliable.", "The order of its spins splits polarisations that the given structure makes alike, so the spread of the onsets is unsure, and the birefringence may owe something to that order.", "The remaining notes are on the crystal's structure and ground state.", "The magnetic order is undecided, since the lowest states are too close to rank with confidence.", "In its magnetic order, a distortion shifts atoms by up to 0.04 Å, which is averaged out in the structure that is given.", "Without a U, the gap in r²SCAN of a compound with moments on an open d shell can be several times too narrow."]}, "run_times": {"this_property": ["HSE06 single point with band energies (38 atoms, 18 k-points, bands at 4 k-points, spin-polarised): 2.1 min on 16 vCPUs (Intel Xeon).", "r²SCAN single point with independent-particle optics (38 atoms, 144 k-points, 264 bands, k·p interpolation between the k-points, spin-polarised): 4.5 min on 16 vCPUs (Intel Xeon).", "r²SCAN single point with independent-particle optics (38 atoms, 144 k-points, 1 k-point for the optics, 76 empty bands, spin-polarised): 3.1 min on 16 vCPUs (Intel Xeon).", "Together these used 2.6 vCPU-hours."]}}